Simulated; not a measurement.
{"material": "amorphous HfO₂", "defect": "S in place of O", "method": "These results are calculated by density functional theory, in the hybrid HSE06 unless a key names another functional. The film is modelled by 6 periodic cells, with no surface, which were chosen from 12 for a low energy and a wide gap. First the learned potential PET-MAD-S 1.6 quenched them from the melt at about 70 K/ps, with springs to keep hot anions from pairing. r²SCAN then aged each by keeping whichever of over 100 local disturbances lowered it, and r²SCAN+rVV10 relaxed it to zero stress. Plain r²SCAN then relaxed its atoms once more. Each site is a random O atom of a cell. The film only relaxes about the defect, and isn't melted or annealed with it, so an impurity that was there during growth may be bonded otherwise. Our plane-wave PAW DFT code relaxed each charge at fixed volume and spin, first in r²SCAN (500 eV) from distorted starts and from the neighbouring charges' structures, and then in HSE06 (450 eV) from the best of those, at Γ. Spin–orbit coupling and zero-point motion are left out. Charged cells have Kumagai and Oba's correction, and vertical levels that of Gake et al., both in our own code, with the film's dielectric constants from perturbation theory in r²SCAN, at Γ in one to three of its cells.", "known_error": "In our tests, mostly on vacancies, H and main-group guests in oxides and nitrides, a site's thermodynamic level in HSE06 moved by 0.05 eV in VASP at the same structures (root mean square), by 0.2 in a cell four times as large, and by 0.2 with 60% more starts, which moved a mean of six sites by 0.1. Most hardly moved, and a few by 1 eV or more. Those starts moved HSE06's vertical levels by 0.4 eV, and formation energies in both HSE06 and r²SCAN by 0.2, apart from two sites in Si₃N₄. Where we compared them, HSE06's gaps of such cells lay from about 1.5 eV under measured ones (SiO₂ and AlN) to about 1 over (Nb₂O₅), so whether a level near an edge is in a real film's gap isn't settled.", "check_against_measurements": "In HSE06, eleven vertical levels in amorphous oxides were 0.9 eV from measured absorption, photoemission and detrapping energies (root mean square), which misses our bar of 0.6, though an absorption also has the attraction that these leave out. The error in a change was 1.2 eV, against 2.1 for predicting none. HSE06's thermodynamic levels in two silicate glasses failed against redox potentials in melts: under 80% of pairs were in order, and changes were worse than predicting none. A melt compensates each charge and these cells don't, and the errors follow the defect's charge, by about 1 eV for each unit.", "definitions": "A level is the Fermi level at which two relaxed charges are equal in energy, whatever barrier lies between them. A vertical level keeps the atoms of its first charge, and has no attraction between electron and hole. Each method's edges are its own highest filled and lowest empty levels of the same cell with nothing added. They can be tail states, and they and the film's own traps can lie on the miscoordinated atoms that a fast quench leaves. U is the level at which a charge gains an electron less that at which it loses one. It is given only at sites where every carrier is on or beside the defect, so its mean needn't be the difference of the mean levels. A carrier counts as spread if under about half of it lies in a sphere of 15 atoms' volume. So small a cell can't hold a shallow, hydrogen-like state. A state with no unpaired electron is spin-restricted. Each method has its own state of each charge, which is the lowest that it found, except that one with a spread carrier has to be 0.7 eV lower to count, and one with a carrier trapped elsewhere 0.5 eV. Charges that weren't tried can be lower, as the film itself can trap further carriers. A bond is any contact within 0.45 Å of the covalent radii's sum that no third atom bridges at over 80°. Formation energies have the Fermi level at the method's own valence edge, and exchange atoms with orthorhombic S₈ and O₂ molecules. They leave out what the glass itself gained, where undoing the defect shows a gain. An atom's spin or share is that in its Voronoi cell.", "charges_tried": ["+2", "+1", "0", "−1"], "site": "5 of 6", "place_angstrom": [0.0, 3.83, 8.78], "bonds_of_the_O_that_was_there_in_r2scan": "Hf at 2.00, Hf at 2.03, Hf at 2.06 Å", "the_host_cells_atoms_by_number_of_bonds_in_r2scan": {"Hf": {"5": 1, "6": 17, "7": 16, "8": 1, "9": 1}, "O": {"2": 2, "3": 48, "4": 22}}, "structure_before_relaxing_made_from_the_r2scan_host": {"lattice_angstrom": [[11.121, 0.202, -0.323], [0.203, 11.042, -0.149], [-0.323, -0.149, 10.817]], "positions_angstrom": {"Hf1": [4.98, 5.27, 3.17], "Hf2": [10.66, 5.91, 9.07], "Hf3": [10.78, 9.32, 4.62], "Hf4": [8.72, 0.39, 9.89], "Hf5": [2.32, 7.56, 9.04], "Hf6": [1.1, 0.61, 3.82], "Hf7": [5.89, 2.84, 9.09], "Hf8": [9.4, 3.11, 7.99], "Hf9": [2.0, 3.44, 8.98], "Hf10": [10.93, 4.09, 4.29], "Hf11": [3.6, 10.79, 1.56], "Hf12": [7.27, 9.58, 3.83], "Hf13": [7.41, 6.51, 8.43], "Hf14": [3.95, 2.83, 0.96], "Hf15": [3.06, 3.45, 5.33], "Hf16": [5.07, 8.08, 0.46], "Hf17": [4.77, 7.04, 6.09], "Hf18": [9.9, 5.91, 1.85], "Hf19": [1.32, 6.04, 6.31], "Hf20": [1.15, 1.34, 0.29], "Hf21": [9.69, 2.65, 1.61], "Hf22": [2.74, 8.35, 3.7], "Hf23": [10.43, 8.99, 8.41], "Hf24": [6.66, 0.23, 1.15], "Hf25": [2.11, 5.66, 0.87], "Hf26": [8.87, 1.4, 5.24], "Hf27": [3.83, 10.67, 5.91], "Hf28": [0.79, 0.04, 7.75], "Hf29": [7.2, 9.42, 6.94], "Hf30": [5.41, 1.33, 4.02], "Hf31": [8.52, 8.48, 0.38], "Hf32": [6.93, 5.32, 0.62], "Hf33": [4.43, 10.72, 9.2], "Hf34": [6.43, 3.91, 5.71], "Hf35": [0.59, 8.79, 1.26], "Hf36": [8.18, 6.65, 5.09], "O37": [8.67, 4.35, 1.07], "O38": [10.14, 7.97, 1.64], "O39": [5.57, 1.1, 10.1], "O40": [9.6, 5.77, 3.84], "O41": [1.12, 7.64, 5.08], "O42": [0.56, 7.69, 10.29], "O43": [5.56, 6.47, 1.66], "O44": [5.19, 10.17, 0.38], "O45": [9.01, 8.42, 4.2], "O46": [1.25, 2.38, 4.8], "O47": [3.94, 3.25, 9.78], "O48": [5.96, 7.8, 7.59], "O49": [0.91, 9.47, 3.23], "O50": [6.46, 4.76, 9.46], "O51": [1.7, 5.43, 9.55], "O52": [2.92, 0.15, 7.9], "O53": [0.31, 6.98, 7.92], "O54": [10.58, -0.02, 9.11], "O55": [3.12, 10.57, 3.61], "O56": [3.07, 6.75, 7.3], "O57": [9.07, 7.45, 9.44], "O58": [3.5, 6.95, 0.02], "O59": [9.49, 2.67, 3.74], "O60": [3.82, 1.52, 5.39], "O61": [4.81, 3.33, 3.99], "O62": [5.56, 10.47, 4.6], "O63": [1.73, 7.18, 2.15], "O64": [0.06, 5.55, 0.54], "O65": [4.97, 1.23, 2.02], "O66": [7.13, 9.21, 1.81], "O67": [4.55, 5.03, 5.66], "O68": [10.21, 1.58, 6.78], "O69": [8.44, 3.38, 6.28], "O70": [6.57, 8.01, 5.03], "O71": [6.51, 7.24, 10.26], "O72": [10.36, 2.31, -0.39], "O73": [5.53, 10.49, 7.42], "O74": [10.8, 5.14, 6.0], "O75": [7.87, 2.03, 8.84], "O76": [2.0, 3.34, 0.27], "O77": [7.16, 0.42, 3.14], "O78": [8.53, 7.67, 6.91], "O79": [7.39, 10.06, 10.35], "O80": [1.75, 4.89, 4.66], "O81": [3.7, 8.69, 5.56], "O82": [8.36, -1.0, 8.35], "O83": [6.99, 5.67, 6.59], "O84": [2.42, 1.56, 2.18], "O85": [3.38, 4.58, 2.01], "O86": [4.05, 6.82, 4.01], "O87": [1.18, 1.61, 9.02], "O88": [6.84, 5.29, 4.09], "O89": [5.77, 3.83, 1.31], "O90": [3.92, 8.78, 2.04], "O91": [2.39, 3.99, 7.09], "O92": [8.87, 5.04, 8.53], "O93": [8.27, 1.39, 0.86], "O94": [10.12, 9.84, -0.04], "O95": [8.08, 10.58, 5.48], "O96": [11.11, 1.24, 1.8], "O97": [1.44, 9.28, 8.47], "O98": [1.82, 10.35, 0.72], "O99": [5.49, 3.0, 7.24], "O100": [10.67, 9.74, 6.53], "O101": [1.69, 10.79, 5.66], "O102": [6.91, 2.06, 5.01], "O103": [10.45, 11.26, 4.11], "O104": [3.31, 0.96, -0.1], "O105": [8.13, 6.72, 1.45], "O106": [3.96, 8.71, 9.39], "O107": [11.02, 4.19, 2.27], "S108": [0.0, 3.83, 8.78]}}, "gap_in_hse06_ev": 5.72, "gap_in_r2scan_ev": 4.56, "levels": [{"charges": "+2/+1", "above_valence_edge_in_hse06_ev": 2.77, "below_conduction_edge_in_hse06_ev": 2.95, "above_valence_edge_in_r2scan_ev": 1.74}, {"charges": "+1/0", "above_valence_edge_in_hse06_ev": 1.52, "below_conduction_edge_in_hse06_ev": 4.2, "above_valence_edge_in_r2scan_ev": 0.82}, {"charges": "0/−1", "above_valence_edge_in_hse06_ev": 4.49, "below_conduction_edge_in_hse06_ev": 1.22, "above_valence_edge_in_r2scan_ev": 3.65, "notes_on_hse06": ["Here the spin changes on the atoms beside the S, and hardly on the S itself."]}, {"charges": "+2/0", "above_valence_edge_in_hse06_ev": 2.14, "below_conduction_edge_in_hse06_ev": 3.57, "above_valence_edge_in_r2scan_ev": 1.28}], "vertical_levels": [{"from_charge": "+2", "to_charge": "+1", "above_valence_edge_in_hse06_ev": 5.44, "below_conduction_edge_in_hse06_ev": 0.28}, {"from_charge": "+1", "to_charge": "+2", "above_valence_edge_in_hse06_ev": -0.2, "below_conduction_edge_in_hse06_ev": 5.92, "notes_on_hse06": ["Here it lies within the valence band."]}, {"from_charge": "+1", "to_charge": "0", "above_valence_edge_in_hse06_ev": 2.81, "below_conduction_edge_in_hse06_ev": 2.91}, {"from_charge": "0", "to_charge": "+1", "above_valence_edge_in_hse06_ev": 0.38, "below_conduction_edge_in_hse06_ev": 5.33}, {"from_charge": "0", "to_charge": "−1", "above_valence_edge_in_hse06_ev": 5.46, "below_conduction_edge_in_hse06_ev": 0.26}, {"from_charge": "−1", "to_charge": "0", "above_valence_edge_in_hse06_ev": 3.44, "below_conduction_edge_in_hse06_ev": 2.27}], "u_by_charge_in_hse06_ev": {"+1": -1.25, "0": 2.98}, "states_in_hse06": [{"charge": "+2", "unpaired_electrons": 0, "carriers": "on or beside the defect", "lowest_of_the_charges_tried_at_fermi_levels": "below 2.14 eV", "formation_energy_in_r2scan_ev": 0.9, "correction_included_in_hse06_ev": 0.43, "bonds_of_the_added_S": "O at 1.65, Hf at 2.61, Hf at 2.69 Å", "new_bonds_between_anions": ["O69–S108 at 1.65 Å"], "unpaired_electrons_tried_in_either_method": [0, 2], "starts": {"HSE06": 2, "r²SCAN": 17}, "largest_force_ev_per_angstrom": 0.024, "relaxed_positions_of_atoms_that_moved_over_0.15_angstrom": {"Hf2": [10.71, 5.91, 9.25], "Hf3": [10.71, 9.03, 4.4], "Hf4": [8.64, 0.18, 9.95], "Hf7": [6.1, 2.78, 9.11], "Hf8": [9.77, 2.45, 8.34], "Hf9": [2.29, 3.27, 9.07], "Hf10": [10.84, 3.94, 4.21], "Hf12": [7.13, 9.48, 3.78], "Hf13": [7.25, 6.62, 8.4], "Hf14": [4.02, 2.87, 1.09], "Hf19": [1.08, 6.44, 6.26], "Hf20": [1.19, 1.46, 0.48], "Hf21": [9.57, 2.55, 1.64], "Hf23": [10.16, 8.99, 8.05], "Hf25": [2.24, 5.73, 0.84], "Hf26": [8.9, 1.1, 5.12], "Hf29": [6.97, 9.44, 6.87], "Hf30": [5.55, 1.38, 4.11], "Hf36": [8.33, 6.7, 5.11], "O40": [9.64, 5.6, 3.72], "O41": [1.41, 7.86, 4.99], "O42": [0.89, 7.36, 10.5], "O45": [8.81, 8.39, 3.91], "O46": [1.26, 2.37, 4.64], "O47": [4.14, 3.28, 9.91], "O48": [5.82, 7.85, 7.7], "O50": [6.73, 4.73, 9.42], "O51": [1.6, 5.12, 9.35], "O52": [2.78, 0.24, 7.95], "O53": [0.25, 6.99, 8.08], "O54": [10.2, 0.14, 8.64], "O56": [2.91, 6.82, 7.22], "O57": [9.02, 7.13, 9.5], "O58": [3.67, 6.77, -0.23], "O59": [9.39, 2.54, 3.73], "O61": [4.94, 3.36, 4.06], "O63": [1.88, 7.16, 2.19], "O64": [0.23, 5.47, 0.69], "O66": [6.98, 9.13, 1.78], "O67": [4.44, 4.98, 5.75], "O68": [10.29, 1.61, 6.48], "O69": [8.5, 3.58, 6.86], "O72": [10.33, 2.06, -0.34], "O73": [5.39, 10.58, 7.43], "O74": [10.36, 7.18, 5.42], "O75": [7.91, 1.8, 8.83], "O78": [8.43, 7.77, 7.04], "O79": [7.43, 9.93, 10.49], "O80": [1.4, 4.85, 5.13], "O82": [8.1, -1.1, 8.37], "O83": [6.79, 5.75, 6.65], "O87": [0.81, 1.83, 9.0], "O89": [5.83, 3.89, 1.44], "O91": [2.54, 3.33, 7.16], "O92": [9.86, 4.22, 9.08], "O94": [10.25, 9.62, -0.37], "O97": [1.18, 9.3, 8.55], "O100": [10.66, 9.75, 6.29], "O102": [7.06, 2.15, 5.13], "O103": [10.42, 11.05, 3.95], "O106": [3.82, 8.82, 9.4], "O107": [10.98, 4.0, 2.25], "S108": [-1.58, 4.58, 6.73]}}, {"charge": "+1", "unpaired_electrons": 1, "carriers": "on or beside the defect", "formation_energy_in_r2scan_ev": 2.64, "correction_included_in_hse06_ev": 0.19, "bonds_of_the_added_S": "Hf at 2.62, Hf at 2.64, Hf at 2.68, Hf at 2.80 Å", "atoms_with_most_spin": [{"atom": "S108", "spin": 0.62}, {"atom": "O92", "spin": 0.25, "from_the_added_atom_angstrom": 2.5, "bonds": "Hf at 1.98, Hf at 2.09, Hf at 2.69 Å"}], "other_minima": [{"uncorrected_energy_over_this_in_hse06_ev": 0.31, "unpaired_electrons": 1}], "unpaired_electrons_tried_in_either_method": [1], "starts": {"HSE06": 3, "r²SCAN": 22}, "largest_force_ev_per_angstrom": 0.023, "relaxed_positions_of_atoms_that_moved_over_0.15_angstrom": {"Hf3": [10.7, 9.14, 4.52], "Hf4": [8.64, 0.28, 9.96], "Hf7": [6.05, 2.79, 9.18], "Hf8": [9.71, 2.59, 8.2], "Hf9": [2.32, 3.3, 9.11], "Hf10": [10.95, 3.94, 4.2], "Hf12": [7.1, 9.55, 3.78], "Hf14": [3.9, 2.98, 1.31], "Hf19": [1.03, 6.41, 6.25], "Hf20": [1.14, 1.46, 0.41], "Hf23": [10.19, 9.04, 8.2], "Hf25": [2.15, 5.79, 0.81], "Hf29": [7.05, 9.39, 6.91], "Hf34": [6.74, 3.92, 5.91], "Hf36": [8.37, 6.77, 5.12], "O39": [5.63, 0.96, 10.0], "O40": [9.63, 5.52, 3.87], "O41": [1.38, 7.88, 5.01], "O42": [0.83, 7.4, 10.5], "O45": [8.82, 8.51, 3.96], "O47": [4.13, 3.24, 10.03], "O48": [5.91, 7.49, 7.6], "O50": [6.68, 4.73, 9.52], "O51": [1.62, 5.17, 9.46], "O52": [2.82, 0.32, 7.91], "O53": [0.27, 7.07, 8.1], "O54": [10.32, 0.19, 8.85], "O56": [2.88, 6.78, 7.2], "O57": [9.08, 7.22, 9.52], "O58": [3.64, 6.83, -0.18], "O60": [3.98, 1.61, 5.47], "O61": [4.39, 3.25, 3.6], "O62": [5.45, 10.54, 4.53], "O66": [6.96, 9.13, 1.78], "O67": [4.69, 4.93, 5.58], "O68": [10.35, 1.46, 6.57], "O69": [8.44, 2.93, 6.54], "O70": [6.58, 8.05, 5.18], "O73": [5.35, 10.39, 7.39], "O74": [10.33, 7.24, 5.44], "O75": [7.92, 1.91, 8.92], "O78": [8.49, 7.85, 7.11], "O79": [7.46, 9.96, 10.49], "O80": [1.56, 4.92, 4.98], "O82": [8.15, -0.97, 8.37], "O83": [7.65, 5.53, 6.67], "O85": [3.38, 4.83, 2.01], "O87": [0.82, 1.91, 9.0], "O88": [6.91, 5.32, 4.22], "O89": [5.83, 3.93, 1.54], "O90": [3.85, 8.82, 1.9], "O91": [2.74, 3.51, 7.23], "O92": [9.34, 4.58, 8.7], "O94": [10.22, 9.65, -0.32], "O95": [7.91, 10.58, 5.5], "O97": [1.26, 9.34, 8.62], "O99": [5.68, 3.04, 7.35], "O102": [6.93, 2.32, 4.72], "O104": [3.2, 1.01, -0.2], "S108": [-0.12, 4.21, 7.16]}}, {"charge": "0", "unpaired_electrons": 0, "lowest_of_the_charges_tried_at_fermi_levels": "above 2.14 eV and below 4.49 eV", "formation_energy_in_r2scan_ev": 3.46, "bonds_of_the_added_S": "Hf at 2.56, Hf at 2.59, Hf at 2.71, Hf at 2.73, Hf at 2.92 Å", "unpaired_electrons_tried_in_either_method": [0], "starts": {"HSE06": 1, "r²SCAN": 12}, "largest_force_ev_per_angstrom": 0.03, "relaxed_positions_of_atoms_that_moved_over_0.15_angstrom": {"Hf3": [10.72, 9.15, 4.57], "Hf8": [9.61, 2.81, 8.17], "Hf9": [2.23, 3.36, 9.0], "Hf12": [7.11, 9.57, 3.79], "Hf14": [3.87, 2.95, 1.21], "Hf19": [1.05, 6.39, 6.26], "Hf23": [10.26, 9.03, 8.29], "Hf34": [6.7, 3.95, 5.84], "Hf36": [8.39, 6.78, 5.11], "O39": [5.61, 0.97, 10.0], "O40": [9.62, 5.51, 3.88], "O41": [1.39, 7.89, 5.03], "O42": [0.76, 7.44, 10.48], "O45": [8.84, 8.54, 3.98], "O47": [4.05, 3.22, 9.96], "O48": [5.94, 7.48, 7.6], "O51": [1.63, 5.25, 9.48], "O52": [2.82, 0.3, 7.9], "O53": [0.29, 7.08, 8.09], "O54": [10.44, 0.08, 9.01], "O56": [2.9, 6.77, 7.2], "O58": [3.6, 6.86, -0.14], "O60": [3.97, 1.59, 5.42], "O61": [4.43, 3.27, 3.64], "O62": [5.44, 10.54, 4.49], "O66": [6.99, 9.14, 1.77], "O67": [4.7, 4.97, 5.58], "O68": [10.25, 1.44, 6.7], "O69": [8.45, 3.04, 6.5], "O70": [6.59, 8.06, 5.17], "O73": [5.37, 10.38, 7.38], "O74": [10.35, 7.23, 5.43], "O78": [8.51, 7.83, 7.1], "O80": [1.6, 4.93, 4.94], "O83": [7.6, 5.56, 6.62], "O85": [3.36, 4.79, 1.97], "O87": [0.82, 1.88, 8.98], "O89": [5.79, 3.91, 1.48], "O91": [2.99, 3.45, 7.23], "O92": [9.08, 4.77, 8.81], "O94": [10.18, 9.69, -0.2], "O95": [7.9, 10.59, 5.51], "O97": [1.33, 9.32, 8.59], "O99": [5.72, 3.02, 7.29], "O102": [6.94, 2.3, 4.72], "O104": [3.19, 0.95, -0.2], "S108": [0.06, 4.2, 7.24]}}, {"charge": "−1", "unpaired_electrons": 1, "carriers": "on or beside the defect", "lowest_of_the_charges_tried_at_fermi_levels": "above 4.49 eV", "formation_energy_in_r2scan_ev": 7.12, "correction_included_in_hse06_ev": -0.05, "bonds_of_the_added_S": "Hf at 2.53, Hf at 2.56, Hf at 2.64, Hf at 2.71, Hf at 2.93 Å", "atoms_with_most_spin": [{"atom": "Hf2", "spin": 0.28, "from_the_added_atom_angstrom": 2.7, "bonds": "O at 2.02, O at 2.02, O at 2.10, O at 2.15, O at 2.21, O at 2.44, S at 2.71 Å"}, {"atom": "Hf8", "spin": 0.26, "from_the_added_atom_angstrom": 2.5, "bonds": "O at 2.11, O at 2.14, O at 2.15, O at 2.15, O at 2.33, O at 2.44, S at 2.53 Å"}], "unpaired_electrons_tried_in_either_method": [1], "starts": {"HSE06": 1, "r²SCAN": 12}, "largest_force_ev_per_angstrom": 0.036, "relaxed_positions_of_atoms_that_moved_over_0.15_angstrom": {"Hf3": [10.73, 9.16, 4.59], "Hf8": [9.69, 2.9, 8.25], "Hf10": [10.99, 3.96, 4.24], "Hf12": [7.11, 9.59, 3.78], "Hf14": [3.86, 2.94, 1.16], "Hf19": [1.05, 6.38, 6.25], "Hf23": [10.28, 8.99, 8.33], "Hf25": [2.12, 5.79, 0.81], "Hf34": [6.73, 3.94, 5.84], "Hf36": [8.39, 6.79, 5.1], "O39": [5.6, 0.98, 10.0], "O40": [9.63, 5.52, 3.86], "O41": [1.4, 7.9, 5.04], "O42": [0.76, 7.48, 10.47], "O45": [8.85, 8.56, 3.98], "O46": [1.35, 2.36, 4.7], "O47": [4.0, 3.21, 9.93], "O48": [5.94, 7.54, 7.59], "O52": [2.82, 0.27, 7.9], "O53": [0.3, 7.06, 8.08], "O56": [2.91, 6.76, 7.19], "O58": [3.6, 6.88, -0.11], "O60": [3.97, 1.58, 5.42], "O61": [4.45, 3.27, 3.65], "O62": [5.44, 10.55, 4.48], "O66": [6.99, 9.14, 1.77], "O67": [4.7, 4.97, 5.58], "O69": [8.46, 3.08, 6.49], "O73": [5.39, 10.39, 7.38], "O74": [10.35, 7.24, 5.41], "O78": [8.52, 7.83, 7.09], "O80": [1.64, 4.94, 4.91], "O83": [7.52, 5.61, 6.59], "O85": [3.35, 4.77, 1.95], "O87": [0.82, 1.83, 8.97], "O89": [5.78, 3.89, 1.45], "O91": [2.95, 3.42, 7.24], "O92": [8.95, 4.85, 8.74], "O94": [10.15, 9.7, -0.16], "O95": [7.91, 10.61, 5.51], "O99": [5.72, 3.01, 7.27], "O102": [6.96, 2.29, 4.72], "O104": [3.19, 0.94, -0.19], "S108": [0.01, 4.23, 7.16]}}]}